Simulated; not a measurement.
{"formula": "K2Hg(CN)4", "space_group": "Fd-3m", "property": "relaxed structure and ground state", "method": {"name": "AM05", "program": "VASP 6.6.1", "in_general": "The crystal is relaxed with density functional theory in VASP, a plane-wave PAW code, using AM05, a GGA functional, with spin. DFT starts from a learned potential's guess (PET-MAD or PET-OMat) where that lies near the starting structure, and from the starting structure too where the guess goes far. A few collinear magnetic orders are tried wherever a moment survives, and the relaxation keeps the starting symmetry unless such an order lowers it. All this is at 0 K, for perfectly ordered crystals, without zero-point energy, spin–orbit coupling, a Hubbard U or long-range dispersion forces. VASP gives the energies, forces and stresses, and our own optimiser moves the atoms and the cell, with the stress corrected for the finite cutoff."}, "values": {"volume_Å3_per_atom": 24.71, "density_g_per_cm3": 2.34, "band_gap_eV": 5.87, "least_direct_gap_eV": 5.94, "magnetic_order": "none"}, "structure": {"origin_choice": 2, "cell": {"a": 12.956}, "sites": [["K", "16c", 0, 0, 0], ["Hg", "8b", 0.375, 0.375, 0.375], ["C", "32e", 0.2784, 0.2784, 0.2784], ["N", "32e", 0.2263, 0.2263, 0.2263]], "relaxed_in": "AM05", "starting_structure": "a calculated one from the Materials Project", "before_relaxation": {"space_group": "Fd-3m", "origin_choice": 2, "cell": {"a": 13.026}, "sites": [["K", "16c", 0, 0, 0], ["Hg", "8b", 0.375, 0.375, 0.375], ["C", "32e", 0.2771, 0.2771, 0.2771], ["N", "32e", 0.2251, 0.2251, 0.2251]]}}, "notes_on_the_results": {"notes": ["Relaxed K₂Hg(CN)₄: space group Fd-3m, 22 atoms in the primitive cell, 24.71 Å³ per atom, 2.34 g/cm³", "Neighbours: K has 6 N at 2.96 Å [KN₆ octahedron, angles 78 to 102°]. Hg has 4 C at 2.17 Å [HgC₄ tetrahedron]. C has 1 N at 1.17 Å and 1 Hg at 2.17 Å (N–C–Hg 180°). N has 1 C at 1.17 Å and 3 K at 2.96 Å.", "Elemental C couldn't be calculated in AM05, so there is no formation energy.", "Magnetism: no moments survive from a start with parallel spins.", "Band gap (AM05): 5.87 eV, indirect, from X to Γ. The least direct gap is 5.94 eV, at X."]}, "run_times": {"this_calculation": ["The learned potential PET-MAD, first guess at the structure, which DFT may not use (22 atoms): 12 s on 4 vCPUs (Intel Xeon).", "VASP, AM05 single point, 2 runs (22 atoms): 46 s (2×2×2 k-mesh, spin-polarised, light settings) and 78 s (4×4×4 k-mesh) on 32 vCPUs.", "The learned potential PET-OMat, finite-difference Hessian to precondition DFT's relaxation (22 atoms): 9 s on 4 vCPUs (Intel Xeon).", "VASP, AM05 relaxation (22 atoms, 2×2×2 k-mesh, 4 steps): 2.5 min on 32 vCPUs (AMD EPYC).", "VASP, AM05 single point with band energies (22 atoms, 16 k-points, bands at 56 k-points): 3.0 min on 32 vCPUs (Intel Xeon).", "Together these used 4.0 vCPU-hours."]}}